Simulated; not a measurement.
{"formula": "Yb4Bi3", "space_group": "I-43d", "property": "relaxed structure and formation energy", "method": {"name": "r²SCAN+rVV10", "program": "dft", "known_error": "On compounds with a large volume per atom in our tests, it missed measured formation enthalpies by 0.06 eV per atom and volumes by 1.7% on average. Its competing phases and elements may have used any of our builds. Put on one zero, their energies agreed within 0.13 meV per atom in nine of ten, but about one magnetic run in fifty ended in another state."}, "notes": ["A learned potential took the relaxation's first steps, and DFT finished it. No distortion of lower symmetry was looked for, except any that an order of spins or orbitals brings, so the crystal may be unstable against one.", "The values with spin–orbit coupling rest on a further run, with no atom moved and the spins started along c. All the others leave it out. In our tests on four compounds of Pb, formation energies lay 0.12 eV per atom below measured enthalpies on average without the coupling, and 0.03 below with it.", "The hull is built from a list of measured and predicted phases of these elements, in the same method. Most of those were relaxed by a learned potential and then loosely by DFT, which in a few left the potential's cell as it was.", "Without spin–orbit coupling, which lowers free atoms of Tl, Pb, Bi and Po, the cohesive energy is too high.", "The states at the Fermi level are averaged over about 0.1 eV.", "The formation energy is relative to fcc Yb and rhombohedral Bi.", "Our list of phases has no other structure of this formula, so none was compared.", "r²SCAN binds trivalent Yb too weakly, by about 0.6 eV for each Yb atom beyond its usual error, and divalent YbCl₂ by 0.4, in our tests against measurement."], "caution": "Some of these results are doubtful; see the notes after them.", "structure": {"cell": {"a": 9.429}, "sites": [["Yb", "16c", 0.0734, 0.0734, 0.0734], ["Bi", "12a", 0.375, 0, 0.25]], "relaxed_in": "r²SCAN+rVV10", "before_relaxation": {"source": "a calculated one from the Materials Project", "space_group": "I-43d", "cell": {"a": 9.642}, "sites": [["Yb", "16c", 0.0746, 0.0746, 0.0746], ["Bi", "12a", 0.375, 0, 0.25]]}}, "values": {"formation_energy_eV_per_atom": -1.066, "energy_above_hull_meV_per_atom": 0, "cohesive_energy_eV_per_atom": 3.44, "band_gap_eV": 0.0, "states_at_fermi_level_per_eV_per_atom": 2.06, "unenhanced_sommerfeld_coefficient_mJ_per_K2_per_mol_of_atoms": 4.85, "density_g_per_cm3": 10.45, "volume_Å3_per_atom": 29.94, "magnetic_order": "ferromagnetic", "kind_of_order_is_decided_in_this_method": false, "net_moment_μB_per_formula_unit": 0.87, "formation_energy_with_spin_orbit_eV_per_atom": -1.043, "band_gap_with_spin_orbit_eV": 0.0, "states_at_fermi_level_with_spin_orbit_per_eV_per_atom": null, "dimensions_of_bonding": 3, "is_polar": false, "nearest_neighbours_Å": {"Yb–Bi": 3.16}, "neighbours": {"Yb": "6 Bi (3 at 3.16 and 3 at 3.37 Å) and 3 Yb at 3.61 Å", "Bi": "8 Yb (4 at 3.16 and 4 at 3.37 Å)"}, "lowest_mixture_of_other_formulas": [{"formula": "Yb11Bi10", "space_group": "I4/mmm", "share_of_atoms": 0.529, "formation_energy_eV_per_atom": -0.928, "structure_is_from": "the Materials Project"}, {"formula": "Yb5Bi3", "space_group": "Pnma", "share_of_atoms": 0.471, "formation_energy_eV_per_atom": -0.952, "structure_is_from": "the Materials Project"}], "energy_above_that_mixture_meV_per_atom": -126}, "notes_on_the_results": {"notes": ["The relaxed crystal is itself among the listed phases, one from the Materials Project, and the Materials Project or the COD lists a sample in its space group.", "The magnetic order is undecided, since the lowest states are too close to rank with confidence. DFT often gives a metal weak moments that the real one lacks, so this one's may not be real.", "It has no gap, as the valence and conduction bands overlap, by at least 0.54 eV. r²SCAN puts ytterbium's filled 4f states too high, which often closes a gap, and then makes its magnetic order unreliable. In that functional the crystal's electrons nearly fill whole bands, so the real one may well be a semiconductor.", "Spin–orbit coupling takes its largest spin moment from 0.22 to 0.12 μB.", "Its moment on Yb probably comes from its 4f states lying too high, since divalent Yb has none.", "No value is given for the states at the Fermi level with spin–orbit coupling, since the states vary too steeply with energy there for an average to describe them."]}, "run_times": {"relaxation_and_ground_state": ["r²SCAN+rVV10 single point, 2 runs (14 atoms, spin-polarised): 2.2 min (108 k-points, light settings) and 2.2 min (3×3×3 k-mesh) on 4 vCPUs (AMD EPYC).", "r²SCAN+rVV10 single point, 8 runs (spin-polarised): from 37 s (14 atoms, 5×5×5 k-mesh, light settings) to 14 min (14 atoms, 6×6×6 k-mesh) on 16 vCPUs (AMD EPYC), summing to 41 min.", "r²SCAN+rVV10 relaxation (14 atoms, 5×5×5 k-mesh, spin-polarised, 6 steps): 4.8 min on 16 vCPUs (AMD EPYC).", "r²SCAN+rVV10 single point (14 atoms, 5×5×5 k-mesh, light settings): 16 s on 4 vCPUs (AMD EPYC).", "r²SCAN+rVV10 single point, 12 runs (spin-polarised): from 24 s to 3.6 min (both of those: 14 atoms, 5×5×5 k-mesh, light settings) on 16 vCPUs, summing to 20 min.", "r²SCAN+rVV10 single point, with its SCF unconverged (14 atoms, 6×6×6 k-mesh, spin-polarised): 8.2 min on 16 vCPUs (AMD EPYC).", "r²SCAN+rVV10 single point with band energies (14 atoms, 6×6×6 k-mesh, bands at 29 k-points, spin-polarised): 14 min on 16 vCPUs (AMD EPYC).", "r²SCAN+rVV10 single point with density of states (14 atoms, 4×4×4 k-mesh, 8×8×8 k-mesh for the density of states, spin-polarised): 6.2 min on 16 vCPUs (AMD EPYC).", "r²SCAN+rVV10+SOC single point with density of states (14 atoms, 4×4×4 k-mesh, 8×8×8 k-mesh for the density of states): 4.4 min on 16 vCPUs (AMD EPYC).", "Together these used 27 vCPU-hours."]}}